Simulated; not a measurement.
{"formula": "Ba5AgAu", "space_group": "P2_1/m", "property": "orbital make-up of the electronic states", "method": {"name": "r²SCAN, with Löwdin's projections of the states", "program": "our DFT code", "known_error": "In our tests on 61 crystals, our DFT code and VASP agreed within 0.05 eV on a centre and 1 point on a share nine times in ten, but another choice of orbitals often changes a share by 10 to 60% of itself, and typically moves a centre by 0.1 eV, or by 0.3 for an early metal's d and 0.7 for a metal's p."}, "notes": ["Our DFT code projects the states on free atoms' orbitals, made orthogonal by Löwdin's method, and our own script averages over energy, so counts and shares are approximate.", "A shell's centre is the mean energy of the middle 80% of its filled states, over all its element's atoms, and its marks are the means around their 10% and 90% points. Its count includes its share of the bonds, so a formally empty shell has one too.", "Energies are from the Fermi level, and states are counted down to −12 eV, or −17 for Ba 5p. A shell may have gaps between its marks, so its centre is a mean and needn't be a level. Weight in a distant band can pull a mark far out, and the centre too.", "Densities of states are of both spins, and are converged to about 5%, except beside narrow peaks and in dips. Those at the Fermi level are averaged over about 0.1 eV, so beside a steep edge they take in its tail.", "The rest of the states lies in shells that aren't named, such as most elements' outer s, or in no orbital, as between the atoms. Most metals' empty p shells aren't projected on, so their neighbours' counts and shares take in part of that weight.", "The empty d shell of Ba is projected on for the shares, and not for the counts.", "The d shell of Ba is wide enough to take in part of the neighbours' states, so its weight at the Fermi level can be too high.", "These states are calculated without spin–orbit coupling, which would split Au 5d and Ba 5p.", "The remaining notes are on the crystal's structure and ground state.", "r²SCAN can give a metal moments that are too large, or that the real one lacks, and can choose the wrong order."], "caution": "The crystal's structure or ground state is in some doubt; see the notes after the results.", "structure": {"cell": {"a": 9.465, "b": 4.77, "c": 15.046, "beta": 93.35}, "sites": [["Ba", "2e", 0.061, 0.25, 0.1743], ["Ba", "2e", 0.3558, 0.25, 0.7759], ["Ba", "2e", 0.3629, 0.25, 0.3775], ["Ba", "2e", 0.6832, 0.25, 0.9856], ["Ba", "2e", 0.8601, 0.25, 0.4245], ["Ag", "2e", 0.9177, 0.25, 0.6554], ["Au", "2e", 0.4269, 0.25, 0.1489]], "relaxed_in": "r²SCAN", "starting_structure": "a calculated one from the Alexandria database"}, "values": {"filled_shells": {"Ba 5p": {"electrons_per_atom": 6.0, "centre_eV": -14.63, "lower_mark_eV": -14.9, "upper_mark_eV": -14.4}, "Ag 4d": {"electrons_per_atom": 9.9, "centre_eV": -4.89, "lower_mark_eV": -5.0, "upper_mark_eV": -4.8}, "Au 5d": {"electrons_per_atom": 9.8, "centre_eV": -4.72, "lower_mark_eV": -4.8, "upper_mark_eV": -4.6}}, "states_at_the_fermi_level_per_eV_per_atom": 0.89, "mean_states_per_eV_per_atom_in_ranges_from_the_fermi_level": {"−1.5 to 0 eV": 0.73, "−0.3 to 0 eV": 0.87, "0 to 0.3 eV": 0.92, "0 to 1.5 eV": 1.52}, "shares_at_the_fermi_level_percent": {"Ba 5d": 77, "Au 5d": 1, "the rest": 22}, "states_at_the_fermi_level_per_eV_per_atom_of_its_element": {"Ba 5d": 0.96, "Ag 4d": 0.027, "Au 5d": 0.036}}, "ground_state": {"method": "r²SCAN", "program": "our DFT code", "energy_above_hull_meV_per_atom": 32, "magnetic_order": "ferromagnetic", "kind_of_order_is_decided_in_this_method": false}, "notes_on_the_results": {"notes": ["Within 1.5 eV of the Fermi level the density of states, per eV and atom and averaged over about 0.1 eV, is highest (2.06) at +1.20 eV. Within 1.5 eV of the Fermi level it is lowest (0.20) at the lower end of that range.", "The remaining notes are on the crystal's structure and ground state.", "The magnetic order is undecided, since no order with opposed spins was tried."]}, "run_times": {"this_property": ["Our DFT code, r²SCAN single point with density of states, 4 runs (14 atoms, 96 k-points, 490-point k-mesh for the density of states, spin-polarised): 8.1 to 21 min each on 16 vCPUs (AMD EPYC), summing to 57 min.", "Of these, the runs added for the analysis of the shells (methods run: r²SCAN) used 7.5 vCPU-hours.", "Of these, the runs added for the analysis of the Fermi level (methods run: r²SCAN) used 7.8 vCPU-hours.", "A calculation may also rest on runs that weren't added for it."]}}